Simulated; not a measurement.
{"formula": "Ti7NbN8", "space_group": "Fm-3m", "property": "surface energy and work function", "of": {"face": "(1 1 1)", "terminations": ["half a plane of Ti, with 4 N at 1.21 Å beneath it as cut", "half a plane of Ti, with 4 N at 1.21 Å beneath it as cut"]}, "method": {"name": "r²SCAN on a slab", "program": "dft", "known_error": "In our r²SCAN tests, work functions were 0.2 eV too low on average and up to 0.7 (37 faces of 16 crystals), and five elements' mean surface energies within 21% of measurement; compounds' are untested."}, "notes": ["The surface stress is rough: in our test on one face of a metal, it went from 0.8 to 1.9 N/m with the mesh and the thickness.", "The cut leaves half of one plane on each side, and a face that ends in a whole plane can have very different values.", "The slab's two sides end in the same planes, but their atoms may lie differently, so its energy and stress are their means, and any pair of numbers has one for each.", "The slab is bare and stoichiometric. A learned potential (PET-OMat) chose its cut and starting positions, from which r²SCAN relaxed it, with its middle held. A reconstruction may have been missed, and no other thickness was tried."], "values": {"mean_surface_energy_J_per_m2": 3.13, "work_function_eV": [3.74, 3.75], "mean_tensile_surface_stress_averaged_over_directions_N_per_m": -0.4, "outer_atoms_move_out_from_slab_middle_A": [{"Ti": -0.31}, {"Ti": -0.3}]}, "structure": {"cell": {"a": 8.515}, "sites": [["Ti", "4a", 0, 0, 0], ["Ti", "24d", 0, 0.25, 0.25], ["Nb", "4b", 0.5, 0.5, 0.5], ["N", "8c", 0.25, 0.25, 0.25], ["N", "24e", 0.2461, 0, 0]], "relaxed_in": "r²SCAN", "starting_structure": "an ordered model of a disordered alloy, made by putting other elements into a structure from the Materials Project or the Crystallography Open Database and relaxing it with the learned potential PET-OMat", "slab": {"atoms": 48, "thickness_A": 14.7, "surface_cell": {"a": 6.02, "b": 6.02, "gamma": 120.0}}}, "ground_state": {"method": "r²SCAN", "program": "dft", "energy_above_hull_meV_per_atom": 27, "magnetic_order": "none"}, "notes_on_the_results": {"notes": ["The cut breaks 54.1 Ti–Ti (3.01 Å), 38.2 Ti–N (2.10 to 2.13 Å) and 9.6 Ti–Nb (3.01 Å) bonds per nm², for the two new faces together."]}, "run_times": {"this_property": ["The learned potential PET-OMat, first guess at the structure, which DFT may not use (16 atoms): 7 s on 4 vCPUs (Intel Xeon).", "The learned potential PET-OMat, screening and relaxations of candidate slabs, 4 runs: from 31 s (at most 112 atoms, 1 face) to 82 s (at most 112 atoms, 7 faces) on 16 vCPUs, summing to 3.6 min.", "r²SCAN relaxation in a fixed cell, 4 runs (cell with vacuum): from 32 s (48 atoms, 36 k-points, 5 steps) to 75 s (64 atoms, 30 k-points, 7 steps) on 16 vCPUs (AMD EPYC), summing to 4.0 min.", "r²SCAN single point, 4 runs (cell with vacuum): from 33 s to 86 s (both of those: 48 atoms, 81 k-points) on 16 vCPUs (AMD EPYC), summing to 4.0 min.", "r²SCAN single point, 3 runs (16 atoms): from 66 s (1,296 k-points) to 2.4 min (1,386 k-points) on 4 vCPUs (AMD EPYC), summing to 4.8 min.", "Together these used 3.4 vCPU-hours.", "These runs were for 4 cuts of its faces together."]}}